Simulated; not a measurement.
{"step": "Si–O + H₂ → Si–H + H–O", "site": "one of the stack's own Si–O bonds", "place": "0.4 Å into the amorphous InGaZnO₄ from interface 1, amorphous InGaZnO₄ under amorphous SiO₂", "stack": "amorphous SiO₂ on amorphous InGaZnO₄", "series": ["the reactions of one bond (at Si147–O176, one of the stack's own Si–O bonds) in a stack of amorphous SiO₂ on amorphous InGaZnO₄, by the reagent", "the step X–Y + H₂ → X–H + H–Y (X and Y are the bond's own atoms), at the bonds of one interface in a stack of amorphous SiO₂ on amorphous InGaZnO₄, at interface 1, amorphous InGaZnO₄ under amorphous SiO₂"], "model": "The clean cell has 245 atoms and is 11.0 × 11.0 Å in the plane. It repeats 14 Å of amorphous InGaZnO₄ and 12 Å of amorphous SiO₂, with no vacuum. The periodic stack has 14 Å of amorphous InGaZnO₄ and 12 Å of amorphous SiO₂, with two abrupt interfaces and no hydrogen. Both glasses were melted and quenched together, with walls to keep their cations from mixing, on the learned potential NEP89, and then annealed on the learned potential PET-MAD, while a restraint kept the layers from polarising along the normal. This one was chosen from 8 that r²SCAN relaxed, by their energies, gaps, built-in fields and odd coordinations. r²SCAN aged it by keeping whichever of 644 local disturbances lowered it, and relaxed its atoms and its period at a fixed area. The disorder of so small a cell leaves a built-in field of about 0.6 V/nm in the amorphous SiO₂, in r²SCAN. It is one model of many possible local structures.", "method": "Plane-wave PAW DFT in our DFT code, with waves that fade out about a cutoff of 510 eV and end at 561, the one k-point (¼, ¼, ¼) and 0.01 eV of Gaussian smearing. A model of springs sketched routes for this step, with its possible partners and the sides from which they meet. PET-MAD and another learned potential followed those, and proposed 2 routes. The meta-GGA r²SCAN took a single point at each one's top, and relaxed the ends of each, with all atoms free in a fixed lattice. It ran a climbing-image nudged elastic band of five inner images on 1 of them. The screened hybrid HSE06 then relaxed that route's ends and band again. The values in the double range-separated hybrid HISS are single points on HSE06's structures. The values in r²SCAN+rVV10 and the GGA RPBE are single points on r²SCAN's structures. The periodic images of each stage's fitted dipole are removed by this study's own model of layered dielectrics. Every functional's start, top and end were solved with a search for lower electronic states. This is one step at one site of one model, and another mechanism can be lower. The energies have no vibrations, tunnelling or temperature.", "known_errors": "Against 10 measured activation energies of H₂'s reaction with dangling bonds and of the H's loss, with zero-point terms, HSE06 was 0.35 eV off on average (16% of their size). That missed our marks, but beat predicting no change between like cases. The others' mean misses were: HISS 0.36 eV (17%), r²SCAN 0.39 eV (18%). At the Si and Ge of a channel, its barriers counted from H₂ in the gas were on average 0.33 eV too low (21%), and its energies to free an H atom 0.48 eV too high (18%). Some of the measured barriers count from H₂ dissolved in the oxide, which could move that first error by 0.1 eV (6%) either way. Those are all in Si, SiGe, SiC or SiO₂, and no other material's, passivant's or step's energy was checked. In 162 cases drawn at random, a wider search from another seed found a top over 0.1 eV lower in r²SCAN for 11, by up to 1.05 eV (65% of its barrier). In 124 cases, VASP's r²SCAN barrier on the same structures differed by 0.01 eV on average (0.9%).", "notes": ["The two paths differ in whether Zn49–O61 changes, so some of the functionals' spread may come from that."], "conventions": "The reaction energy is the end's less the start's. Each is this route's own local minimum, with the reactants or the products side by side, and their lowest form can lie well under it. Atoms keep their numbers in the clean stack, but for added ones and the site's own H, which follow those, and z runs across the layers. Each near atom is given in one periodic image, so a bond may cross the cell's edge. An IAO charge is an atom's charge in our DFT code's intrinsic atomic orbitals.", "bonds_in_HSE06": {"broken": ["In25–O184", "In30–O176", "Si147–O176", "H246–H247"], "formed": ["Ga14–O176", "In30–O184", "In30–O244", "Zn49–O61", "Zn53–O123", "Si147–H246", "O176–H247"]}, "barrier_eV": {"HSE06": 1.71, "HISS": 1.89, "r²SCAN": 1.74, "r²SCAN+rVV10": 1.74, "RPBE": 1.58}, "reverse_barrier_eV": {"HSE06": 1.82, "HISS": 1.93, "r²SCAN": 1.81, "r²SCAN+rVV10": 1.82, "RPBE": 1.62}, "reaction_energy_eV": {"HSE06": -0.12, "HISS": -0.04, "r²SCAN": -0.06, "r²SCAN+rVV10": -0.08, "RPBE": -0.04}, "eV over the neutral site alone and H₂ in the gas": {"start": {"HSE06": 1.07, "HISS": 0.97, "r²SCAN": 1.0, "r²SCAN+rVV10": 0.89, "RPBE": 1.54}, "top": {"HSE06": 2.78, "HISS": 2.86, "r²SCAN": 2.74, "r²SCAN+rVV10": 2.63, "RPBE": 3.12}, "end": {"HSE06": 0.95, "HISS": 0.93, "r²SCAN": 0.93, "r²SCAN+rVV10": 0.81, "RPBE": 1.5}}, "agreement_of_the_functionals": {"spread_of_the_barrier": "0.31 eV, or 18% of HSE06's barrier", "all_give_the_reaction_energy_one_sign": true}, "paths": {"HSE06": {"distance_along_it_angstrom": [0.0, 1.05, 2.04, 3.17, 4.24, 5.48, 6.55], "uncorrected_energy_eV": [0.0, 0.16, 1.71, 0.92, 0.53, 0.11, -0.11], "lengths_angstrom": {"Ga14–O176": [3.89, 3.86, 3.73, 3.12, 2.66, 2.09, 2.0], "In25–O184": [2.33, 2.33, 2.35, 2.37, 2.44, 2.64, 2.77], "In30–O176": [2.18, 2.18, 2.26, 2.21, 2.3, 2.93, 3.46], "In30–O184": [3.1, 3.05, 2.94, 2.89, 2.65, 2.27, 2.2], "In30–O244": [3.51, 3.47, 3.36, 3.31, 3.03, 2.62, 2.5], "Zn49–O61": [2.62, 2.63, 2.66, 2.71, 2.7, 2.5, 2.28], "Zn53–O123": [3.07, 3.04, 2.99, 2.78, 2.35, 2.19, 2.24], "Si147–O176": [1.67, 1.68, 1.87, 2.81, 3.33, 3.7, 3.95], "Si147–H246": [2.66, 2.26, 1.66, 1.48, 1.45, 1.46, 1.47], "O176–H247": [2.38, 1.96, 1.14, 0.97, 0.96, 0.96, 0.98], "H246–H247": [0.73, 0.73, 1.1, 1.45, 1.44, 1.86, 1.96]}}, "r²SCAN": {"distance_along_it_angstrom": [0.0, 0.23, 1.93, 3.12, 4.24, 4.99, 6.38], "uncorrected_energy_eV": [0.0, 0.0, 1.74, 0.93, 0.52, 0.27, -0.06], "lengths_angstrom": {"Ga14–O176": [3.89, 3.89, 3.7, 3.07, 2.57, 2.22, 2.0], "In25–O184": [2.31, 2.31, 2.34, 2.36, 2.43, 2.53, 2.72], "In30–O176": [2.19, 2.19, 2.27, 2.21, 2.35, 2.67, 3.46], "In30–O184": [3.07, 3.07, 2.91, 2.84, 2.58, 2.38, 2.21], "In30–O244": [3.48, 3.48, 3.33, 3.26, 2.94, 2.72, 2.49], "Zn53–O123": [3.07, 3.08, 2.96, 2.71, 2.27, 2.2, 2.24], "Si147–O176": [1.67, 1.68, 1.91, 2.87, 3.41, 3.62, 3.96], "Si147–H246": [2.66, 2.61, 1.65, 1.48, 1.45, 1.45, 1.47], "O176–H247": [2.39, 2.28, 1.13, 0.97, 0.97, 0.97, 0.98], "H246–H247": [0.73, 0.73, 1.11, 1.42, 1.45, 1.77, 1.96]}}}, "hydrogen's_vibrations_in_r²SCAN": {"moving_atoms_with_all_others_held": ["H246", "H247"], "harmonic_modes_per_cm": {"start": [277, 431, 556, 706, 860, 4526], "top": ["902i", 882, 1248, 1299, 1732, 1975], "end": [813, 887, 899, 985, 2275, 3223], "H₂ in the gas": [4437]}, "zero_point_energy_to_add_eV": {"barrier": {"H": -0.014, "D": -0.01}, "top_over_H₂_in_the_gas": {"H": 0.17, "D": 0.12}, "reverse_barrier": {"H": -0.121, "D": -0.085}, "reaction_energy": {"H": 0.107, "D": 0.076}}}, "rates": {"about": "Estimates as (kT/h) exp(−barrier/kT), with any zero-point term above, and with no entropy or tunnelling. They are for atoms that already lie as at that end, so the supply of a reactant isn't in them. A barrier under 0.15 eV has none, nor has a path with no top between its ends, or an end that is held or that lies over a dip. The isotope ratio is from the harmonic partition functions of the modes above. An error of 0.1 eV is a factor of 18 at 125 °C, and of 6 at 400 °C.", "forward at 125 °C": {"log10_per_second": {"HSE06": -8.5, "HISS": -10.8, "r²SCAN": -8.9, "r²SCAN+rVV10": -8.9, "RPBE": -6.9}, "spread_in_decades": 3.9, "rate_over_that_with_D_for_every_moving_H": 1.9}, "forward at 400 °C": {"log10_per_second": {"HSE06": 0.4, "HISS": -0.9, "r²SCAN": 0.2, "r²SCAN+rVV10": 0.2, "RPBE": 1.4}, "spread_in_decades": 2.3, "rate_over_that_with_D_for_every_moving_H": 2.0}, "reverse at 125 °C": {"log10_per_second": {"HSE06": -8.6, "HISS": -10.0, "r²SCAN": -8.5, "r²SCAN+rVV10": -8.6, "RPBE": -6.1}, "spread_in_decades": 3.9, "rate_over_that_with_D_for_every_moving_H": 3.2}, "reverse at 400 °C": {"log10_per_second": {"HSE06": 0.4, "HISS": -0.4, "r²SCAN": 0.5, "r²SCAN+rVV10": 0.4, "RPBE": 1.9}, "spread_in_decades": 2.3, "rate_over_that_with_D_for_every_moving_H": 2.2}}, "electrons_in_HSE06": {"gap of amorphous InGaZnO₄, eV": 2.62, "start": {"iao_charges": {"H246": 0.01, "H247": -0.01, "Si147": 1.73, "O176": -0.86}}, "top": {"iao_charges": {"H246": -0.22, "H247": 0.3, "Si147": 1.61, "O176": -0.79}, "localised orbitals over the valence edge of amorphous InGaZnO₄": [{"eV": 0.77, "spin": "both", "filling": 1.0, "largest_shares": {"H246": 0.35, "O176": 0.18, "O135": 0.11, "O66": 0.08}}]}, "end": {"iao_charges": {"H246": -0.22, "H247": 0.37, "Si147": 1.54, "O176": -0.76}}}, "ends_in_HSE06": {"start": [{"atom": "H246", "bonds_angstrom": {"H247": 0.734}}, {"atom": "H247", "bonds_angstrom": {"H246": 0.734}}, {"atom": "Si147", "bonds_angstrom": {"O135": 1.612, "O66": 1.63, "O223": 1.649, "O176": 1.67}, "bond_angles_degrees": [105.2, 105.2, 106.8, 111.4, 112.3, 115.5]}, {"atom": "O176", "bonds_angstrom": {"Si147": 1.67, "Ga11": 2.066, "In30": 2.184}, "bond_angles_degrees": [111.8, 122.3, 125.4]}], "end": [{"atom": "H246", "bonds_angstrom": {"Si147": 1.468}}, {"atom": "H247", "bonds_angstrom": {"O176": 0.979}}, {"atom": "Si147", "bonds_angstrom": {"H246": 1.468, "O135": 1.614, "O66": 1.63, "O223": 1.644}, "bond_angles_degrees": [105.4, 105.6, 106.8, 111.2, 112.8, 114.4]}, {"atom": "O176", "bonds_angstrom": {"H247": 0.979, "Ga11": 1.915, "Ga14": 2.002}, "bond_angles_degrees": [100.4, 120.5, 122.7]}]}, "near_atoms_in_HSE06_angstrom": {"start": {"H247": [0.02, 0.36, 1.31], "H246": [-0.37, 0.98, 1.35], "O176": [-0.24, -0.88, -0.7], "Si147": [-1.7, -0.97, 0.11], "O194": [2.05, 1.39, 0.68], "O107": [1.62, -1.1, 1.71], "O65": [-0.03, 1.94, -1.62], "Ga11": [0.0, 0.22, -2.43], "O66": [-2.57, 0.33, -0.35], "O135": [-1.5, -1.13, 1.7], "In30": [1.23, -2.26, 0.14], "Ga1": [1.01, 2.73, -0.23], "Si149": [2.32, 0.3, 1.88], "O241": [-0.67, 2.88, 0.76], "O223": [-2.39, -2.38, -0.39], "O178": [-1.28, -0.94, -3.21], "O123": [2.85, -1.86, -1.2], "O61": [1.53, -0.34, -3.32], "O137": [-0.52, 2.13, 3.38], "Zn41": [-2.43, -2.23, -2.3], "Si162": [-1.21, -1.42, 3.26], "O200": [1.88, 0.95, 3.29], "Zn56": [3.77, 1.46, -0.29], "Si169": [-0.69, 3.33, 2.33], "Ga14": [3.17, -0.64, -2.55], "O101": [-0.39, -0.29, 4.08], "Si144": [0.47, 1.06, 4.08], "O67": [2.79, 3.02, -1.04], "Zn49": [0.04, -2.4, -3.95], "O130": [4.25, 0.77, -2.11], "In25": [2.99, -3.82, -1.97], "O244": [4.33, -2.48, 1.77], "O184": [3.48, -4.4, 0.23], "Zn53": [-5.18, -2.65, -1.13]}, "top, those over 0.1 Å from the start": {"H247": [0.0, 0.0, 0.0], "H246": [-0.64, 0.51, 0.74], "O176": [-0.05, -0.84, -0.76], "Si147": [-1.61, -0.74, 0.26], "O194": [1.94, 1.34, 0.66], "Ga11": [0.07, 0.31, -2.58], "O135": [-1.62, -1.14, 1.83], "In30": [1.36, -2.35, 0.16], "O223": [-2.2, -2.23, -0.33], "O61": [1.6, -0.3, -3.41], "O137": [-0.56, 1.98, 3.26], "Zn41": [-2.36, -2.12, -2.22], "Si162": [-1.27, -1.45, 3.37], "O101": [-0.4, -0.35, 4.19]}, "end, those over 0.1 Å from the start": {"H247": [1.43, -0.27, -0.49], "H246": [-0.49, -0.62, -0.27], "O176": [1.63, 0.12, -1.37], "Si147": [-1.81, -0.83, 0.34], "O194": [2.07, 1.66, 0.91], "O107": [1.56, -0.91, 1.11], "O65": [-0.08, 2.13, -1.76], "Ga11": [0.28, 0.44, -2.68], "O66": [-2.73, 0.4, -0.22], "O135": [-1.59, -0.82, 1.94], "In30": [2.07, -2.76, 0.5], "O241": [-0.66, 2.72, 0.75], "O223": [-2.34, -2.28, -0.23], "O178": [-1.15, -0.79, -2.99], "O123": [3.28, -2.08, -1.25], "O61": [1.57, -0.52, -3.75], "O137": [-0.49, 1.94, 3.3], "Zn41": [-2.39, -2.08, -2.16], "Si162": [-1.3, -1.41, 3.41], "O200": [1.75, 0.54, 3.34], "Zn56": [3.67, 1.46, -0.37], "Si169": [-0.67, 3.2, 2.31], "Ga14": [3.07, -0.66, -2.52], "O101": [-0.52, -0.36, 4.37], "Si144": [0.42, 0.93, 4.16], "Zn49": [0.11, -2.27, -3.93], "In25": [3.0, -3.9, -2.26], "O244": [4.21, -2.48, 1.75], "O184": [3.48, -4.44, 0.42], "Zn53": [-5.54, -2.56, -1.16]}}, "run_times": ["r²SCAN relaxation in our DFT code (245 atoms): 102 s on 16 vCPUs (AMD EPYC).", "r²SCAN single point with a search for lower states in our DFT code, 4 runs (245 to 247 atoms): 126 to 216 s each on 16 vCPUs (AMD EPYC).", "sketches of the reaction's routes from a model of springs: 4 s on 2 vCPUs (AMD EPYC).", "searches for saddles and their ends with a learned potential, and not DFT (247 atoms): 26 s on one shared H100.", "r²SCAN single point in our DFT code, 2 runs (247 atoms): 66 s each on 16 vCPUs (AMD EPYC).", "r²SCAN relaxation of a reaction's end in our DFT code, 4 runs (247 atoms): 142 to 223 s each on 16 vCPUs (AMD EPYC).", "search of the reaction's routes with the learned potential PET-MAD (247 atoms): 1,028 s on 16 vCPUs (AMD EPYC).", "r²SCAN elastic band in our DFT code (247 atoms): 1,914 s on 16 vCPUs (AMD EPYC).", "HSE06 relaxation in our DFT code (245 atoms): 22 s on one H200.", "HSE06 single point with a search for lower states in our DFT code, 3 runs (245 to 247 atoms): 35 to 45 s each on one H200.", "HSE06 relaxation of a reaction's end in our DFT code (247 atoms): 22 s on one H200.", "HSE06 relaxation of a reaction's end in our DFT code (247 atoms): 15 s on one H100.", "HSE06 elastic band in our DFT code (247 atoms): 161 s on one H200.", "HSE06 single point with a search for lower states in our DFT code (247 atoms): 38 s on one H100.", "HISS single point with a search for lower states in our DFT code, 4 runs (245 to 247 atoms): 52 to 65 s each on one H200.", "RPBE single point with a search for lower states in our DFT code, 4 runs (245 to 247 atoms): 87 to 214 s each on 16 vCPUs (AMD EPYC).", "r²SCAN+rVV10 single point with a search for lower states in our DFT code, 4 runs (245 to 247 atoms): 108 to 181 s each on 16 vCPUs (AMD EPYC).", "r²SCAN displacements of hydrogen in our DFT code, 3 runs (247 atoms): 331 to 422 s each on 16 vCPUs (AMD EPYC)."]}